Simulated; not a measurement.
{"formula": "MgV2O6", "space_group": "Pbcn", "property": "surface energy and band edges", "of": {"face": "(1 0 0)", "termination": "O, with V at 1.14 Å beneath it as cut"}, "method": {"name": "r²SCAN on a slab, with HSE06 for the band edges that are marked so", "program": "dft", "known_error": "In our tests on ten faces, ionisation energies were on average 0.4 eV off in HSE06 and 0.8 in r²SCAN, and up to 1.1 and 1.7 too low (MgO), and seven faces' affinities 0.3 and 0.4 eV off on average, and up to 0.9 and 1.2; the surface energy is untested."}, "notes": ["The cut parts a slightly buckled plane of atoms, and a face that ends in the whole plane can have very different values.", "The cut breaks 15.0 V–O (1.75 Å) bonds per nm², for the two new faces together.", "The slab is bare and stoichiometric. A learned potential (PET-OMat) chose its cut and starting positions, from which r²SCAN relaxed it, with its middle held. A reconstruction may have been missed.", "The remaining notes are on the crystal's structure and ground state.", "A real form can lie above another if it is made at high pressure or temperature. DFT can also misrank two forms, as r²SCAN puts rutile above anatase, and hcp Co above bcc.", "In our tests on thirteen oxides of pentavalent V, the gap in r²SCAN was from 13% narrower than the measured one to 30% wider, and more often wider."], "caution": "The crystal's structure or ground state is in some doubt; see the notes after the results.", "structure": {"cell": {"a": 13.548, "b": 5.57, "c": 4.8}, "sites": [["Mg", "4c", 0, 0.1825, 0.25], ["V", "8d", 0.1624, 0.3154, 0.7452], ["O", "8d", 0.0837, 0.1219, 0.6022], ["O", "8d", 0.0986, 0.401, 0.0476], ["O", "8d", 0.2464, 0.3617, 0.4021]], "relaxed_in": "r²SCAN", "starting_structure": "a calculated one from the Materials Project", "slab": {"atoms": 72, "thickness_A": 27.1, "surface_cell": {"a": 4.8, "b": 5.57, "gamma": 90.0}}}, "values": {"surface_energy_J_per_m2": 1.15, "ionisation_energy_eV": 8.14, "electron_affinity_eV": 5.65, "ionisation_energy_hse06_eV": 8.83, "electron_affinity_hse06_eV": 5.27, "gap_at_face_eV": 2.48, "tensile_surface_stress_averaged_over_directions_N_per_m": -2.7, "outer_atoms_move_out_from_slab_middle_A": {"O": -0.09}}, "ground_state": {"method": "r²SCAN", "program": "dft", "energy_above_hull_meV_per_atom": 21, "magnetic_order": "none"}, "notes_on_the_results": {"notes": ["The remaining notes are on the crystal's structure and ground state.", "The crystal lies 21 meV per atom above another structure of this formula, one built by analogy with a form of NiV₂O₆, in space group C2/c.", "Another structure of this formula, a measured one (COD 1522587) in space group C2/m, lies 8 meV per atom below the crystal."]}, "run_times": {"this_property": ["The learned potential PET-OMat, first guess at the structure, which DFT may not use (36 atoms): 11 s on 4 vCPUs (AMD EPYC).", "The learned potential PET-OMat, screening and relaxations of candidate slabs, 4 runs: from 2.7 min (at most 128 atoms, 1 face) to 11 min (at most 128 atoms, 10 faces) on 16 vCPUs (Intel Xeon), summing to 25 min.", "r²SCAN relaxation in a fixed cell, 8 runs (cell with vacuum): from 25 s (36 atoms, 12 k-points, 6 steps) to 98 s (108 atoms, 8 k-points, 7 steps) on 16 vCPUs (AMD EPYC), summing to 8.6 min.", "r²SCAN single point, 8 runs (cell with vacuum): from 12 s (72 atoms, 3 k-points) to 54 s (72 atoms, 10 k-points) on 16 vCPUs (AMD EPYC), summing to 5.2 min.", "r²SCAN single point, 7 runs: from 27 s (36 atoms, 9 k-points, cell with vacuum) to 59 s (36 atoms, 20 k-points, cell with vacuum) on 4 vCPUs (AMD EPYC), summing to 4.8 min.", "r²SCAN single point with band energies, 4 runs (cell with vacuum): from 76 s (72 atoms, 20 k-points, bands at 28 k-points) to 3.6 min (108 atoms, 10 k-points, bands at 22 k-points) on 16 vCPUs (AMD EPYC), summing to 8.3 min.", "r²SCAN single point with band energies, 2 runs (36 atoms, bands at 1 k-point): 19 s (24 k-points) and 24 s (30 k-points) on 4 vCPUs (AMD EPYC).", "HSE06 single point with band energies (36 atoms, 24 k-points, bands at 2 k-points): 56 s on 16 vCPUs (AMD EPYC).", "HSE06 single point, 4 runs (cell with vacuum): from 4.5 min (36 atoms, 9 k-points) to 10 min (72 atoms, 3 k-points) on 16 vCPUs (AMD EPYC), summing to 33 min.", "Together these used 22 vCPU-hours.", "These runs were for 4 cuts of its faces together."]}}